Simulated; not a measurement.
{"material": "monolayer MoS₂ on NbC(100)", "family": "contacts to monolayer semiconductors", "design": {"channel": "MoS2", "contact": "NbC", "face": null}, "system": "monolayer MoS₂ on NbC(100)", "channel": "MoS₂", "contact": "NbC", "contact_structure": "rock salt", "contact_face": "(100)", "method": "One unstrained sheet on a slab of the contact, relaxed in r²SCAN+rVV10 by our DFT code, with 0.1 eV of Gaussian smearing, from a structure that the learned potential PET-MAD had chosen and relaxed. The free sheet's HSE06 band edges, with spin–orbit shifts from r²SCAN in VASP, are placed by the electrostatic potential at the sheet's innermost atoms. The values are the cells' weighted mean.", "check_against_measurements": {"summary": "Against published spectra of 18 monolayers on clean conductors (such as those of Bruix et al.), hole barriers were 0.20 eV off (root mean square, and 0.64 at worst), and the change from one channel to another 0.13 eV off, while three monolayer transistors' electron barriers (Xing et al. and Liu et al.) were 0.16 to 0.63 eV under the calculated ones. The change from one contact to another is much less sure: in those spectra it was 0.23 eV off, no better than predicting no change (0.20), and in devices, mostly of thicker flakes that were calculated as one sheet, it was 0.34 eV off against 0.42, a gain that rests on one laboratory's series, with only 5 of 14 large calculated changes measured at half their size or more. One more measured contact gave no result, as its relaxation didn't settle. A later comparison, with one spectrum each of MoSSe, WSSe, PtTe₂, phosphorene, arsenene and PbI₂ (such as that of Sakano et al.), was worse: their hole barriers were 0.38 eV off (0.73 for phosphorene), and a change of channel 0.41 eV, against 0.73 for predicting none. Beyond those, only the dichalcogenides of Mo and W, PtSe₂, InSe and GaSe were compared. The other properties, the metallic compounds and most of the other contacts weren't.", "properties": {"electron barrier": {"bar": "missed, with an error of 0.23 eV in a change of contact in spectra, against 0.20 for predicting no change, though it met the bar in devices and, over all the spectra, for a change of channel", "least_change_taken_as_resolved": "0.45 eV"}, "hole barrier": {"bar": "missed, with an error of 0.23 eV in a change of contact in spectra, against 0.20 for predicting no change, though it met the bar in devices and, over all the spectra, for a change of channel", "least_change_taken_as_resolved": "0.45 eV"}}, "failed": {"a barrier's change between two contacts, against spectra": "an error in a change of 0.23 eV, against a bar of 0.40 and 0.20 for predicting no change, though it beat that against devices"}}, "limits": "This is an ideal, clean and static contact to an undoped sheet, unlike a metal that is evaporated straight onto one. The free sheet's edges are moved rigidly, which leaves out the contact's screening of the gap and the mixing of their states. Barriers read from transistors can be far lower. Only pure Fe, Co and Ni have spin, and no charge density wave is looked for. The sheet can shift one thin slab's work function by up to about 0.3 eV.", "caution": "Some of these results are doubtful; see the notes after them.", "definitions": "The electron barrier is the sheet's conduction edge less the Fermi level, and the hole barrier the Fermi level less its valence edge. The spacing is between the two facing planes of atoms. The work of separation parts the two without letting either relax.", "free_sheet": {"structure": "2H", "lattice_A": [3.172, 3.172], "ionisation_energy_eV": 6.305, "electron_affinity_eV": 4.228}, "values": {"electron_barrier_eV": 0.199, "hole_barrier_eV": 1.878, "work_function_of_slab_underside_eV": 3.7, "vacuum_level_change_on_adding_sheet_eV": 0.721, "rigid_work_of_separation_J_per_m2": 0.739, "spacing_between_outer_planes_A": 2.95}, "cells": [{"contact_thickness": "4 planes", "contact_strains": [0.0026, -0.0077], "area_A2": 69.72, "weight": 0.5, "values": {"electron_barrier_eV": 0.195, "hole_barrier_eV": 1.882, "work_function_of_slab_underside_eV": 3.666, "vacuum_level_change_on_adding_sheet_eV": 0.754, "rigid_work_of_separation_J_per_m2": 0.713, "spacing_between_outer_planes_A": 2.974}, "largest_force_eV_per_A": 0.011, "structure_from_learned_potential": {"cell_A": [[3.172, 0.0, 0.0], [0.0, 21.978, 0.0], [0.0, 0.0, 27.282]], "symbols": ["Mo", "S", "S", "Mo", "S", "S", "Mo", "S", "S", "Mo", "S", "S", "Mo", "S", "S", "Mo", "S", "S", "Mo", "S", "S", "Mo", "S", "S", "Nb", "Nb", "Nb", "Nb", "Nb", "Nb", "Nb", "C", "C", "C", "C", "C", "C", "C", "Nb", "Nb", "Nb", "Nb", "Nb", "Nb", "Nb", "C", "C", "C", "C", "C", "C", "C", "Nb", "Nb", "Nb", "Nb", "Nb", "Nb", "Nb", "C", "C", "C", "C", "C", "C", "C", "Nb", "Nb", "Nb", "Nb", "Nb", "Nb", "Nb", "C", "C", "C", "C", "C", "C", "C"], "positions_A": [[2.378, 14.28, 18.386], [2.394, 16.193, 19.837], [2.418, 16.028, 16.727], [3.982, 17.036, 18.232], [3.957, 18.889, 19.768], [3.93, 18.87, 16.658], [2.366, 19.809, 18.211], [2.393, 21.584, 19.839], [2.417, 21.718, 16.728], [3.985, 22.573, 18.325], [3.964, 24.298, 20.014], [3.951, 24.512, 16.901], [2.374, 25.314, 18.52], [2.389, 27.055, 20.198], [2.399, 27.231, 17.085], [3.978, 28.051, 18.686], [3.97, 29.863, 20.282], [3.968, 29.89, 17.166], [2.384, 30.786, 18.721], [2.387, 32.682, 20.205], [2.397, 32.536, 17.091], [3.974, 33.52, 18.593], [3.966, 35.455, 20.015], [3.951, 35.228, 16.903], [0.027, 18.841, 13.673], [-0.024, 15.704, 13.672], [0.014, 12.565, 13.666], [-0.006, 9.422, 13.666], [-0.008, 6.277, 13.665], [0.014, 3.137, 13.666], [-0.025, -0.001, 13.671], [1.586, 20.406, 13.848], [1.582, 17.271, 13.848], [1.588, 14.134, 13.86], [1.579, 10.992, 13.869], [1.588, 7.847, 13.876], [1.579, 4.703, 13.869], [1.585, 1.563, 13.856], [1.586, 20.408, 11.51], [1.586, 17.269, 11.51], [1.586, 14.129, 11.51], [1.586, 10.989, 11.51], [1.586, 7.849, 11.51], [1.586, 4.71, 11.51], [1.586, 1.57, 11.51], [0.0, 0.0, 11.596], [0.0, 18.838, 11.596], [0.0, 15.699, 11.596], [0.0, 12.559, 11.596], [0.0, 9.419, 11.596], [0.0, 6.28, 11.596], [0.0, 3.14, 11.596], [0.0, 0.0, 9.374], [0.0, 18.838, 9.374], [0.0, 15.699, 9.374], [0.0, 12.559, 9.374], [0.0, 9.419, 9.374], [0.0, 6.28, 9.374], [0.0, 3.14, 9.374], [1.586, 1.57, 9.27], [1.586, 20.408, 9.27], [1.586, 17.269, 9.27], [1.586, 14.129, 9.27], [1.586, 10.989, 9.27], [1.586, 7.849, 9.27], [1.586, 4.71, 9.27], [1.586, 1.57, 7.212], [1.586, 20.408, 7.212], [1.586, 17.269, 7.212], [1.586, 14.129, 7.212], [1.586, 10.989, 7.212], [1.586, 7.849, 7.212], [1.586, 4.71, 7.212], [0.0, 3.14, 7.0], [0.0, 0.0, 7.0], [0.0, 18.838, 7.0], [0.0, 15.699, 7.0], [0.0, 12.559, 7.0], [0.0, 9.419, 7.0], [0.0, 6.28, 7.0]]}, "structure_after_dft": {"cell_A": [[3.172, 0.0, 0.0], [0.0, 21.978, 0.0], [0.0, 0.0, 27.282]], "symbols": ["Mo", "S", "S", "Mo", "S", "S", "Mo", "S", "S", "Mo", "S", "S", "Mo", "S", "S", "Mo", "S", "S", "Mo", "S", "S", "Mo", "S", "S", "Nb", "Nb", "Nb", "Nb", "Nb", "Nb", "Nb", "C", "C", "C", "C", "C", "C", "C", "Nb", "Nb", "Nb", "Nb", "Nb", "Nb", "Nb", "C", "C", "C", "C", "C", "C", "C", "Nb", "Nb", "Nb", "Nb", "Nb", "Nb", "Nb", "C", "C", "C", "C", "C", "C", "C", "Nb", "Nb", "Nb", "Nb", "Nb", "Nb", "Nb", "C", "C", "C", "C", "C", "C", "C"], "positions_A": [[2.377, 14.256, 18.24], [2.408, 16.188, 19.664], [2.444, 15.997, 16.565], [3.994, 17.023, 18.07], [3.95, 18.891, 19.585], [3.912, 18.865, 16.495], [2.362, 19.819, 18.041], [2.407, 21.595, 19.657], [2.44, 21.738, 16.555], [3.995, 22.595, 18.158], [3.96, 24.296, 19.857], [3.937, 24.553, 16.747], [2.37, 25.333, 18.384], [2.39, 27.04, 20.088], [2.4, 27.265, 16.974], [3.977, 28.054, 18.594], [3.968, 29.854, 20.198], [3.962, 29.892, 17.08], [2.383, 30.778, 18.639], [2.389, 32.683, 20.101], [2.399, 32.502, 16.986], [3.973, 33.501, 18.482], [3.96, 35.453, 19.87], [3.937, 35.182, 16.762], [0.058, 18.838, 13.745], [-0.05, 15.704, 13.747], [0.031, 12.568, 13.74], [-0.006, 9.423, 13.731], [-0.014, 6.274, 13.732], [0.037, 3.129, 13.742], [-0.053, -0.007, 13.747], [1.585, 20.404, 13.837], [1.584, 17.27, 13.838], [1.589, 14.135, 13.849], [1.583, 10.994, 13.862], [1.591, 7.848, 13.87], [1.583, 4.703, 13.863], [1.589, 1.562, 13.848], [1.586, 20.408, 11.565], [1.586, 17.269, 11.565], [1.586, 14.129, 11.565], [1.586, 10.989, 11.565], [1.586, 7.849, 11.565], [1.586, 4.71, 11.565], [1.586, 1.57, 11.565], [0.0, 0.0, 11.669], [0.0, 18.838, 11.669], [0.0, 15.699, 11.669], [0.0, 12.559, 11.669], [0.0, 9.419, 11.669], [0.0, 6.28, 11.669], [0.0, 3.14, 11.669], [0.0, 0.0, 9.452], [0.0, 18.838, 9.452], [0.0, 15.699, 9.452], [0.0, 12.559, 9.452], [0.0, 9.419, 9.452], [0.0, 6.28, 9.452], [0.0, 3.14, 9.452], [1.586, 1.57, 9.32], [1.586, 20.408, 9.32], [1.586, 17.269, 9.32], [1.586, 14.129, 9.32], [1.586, 10.989, 9.32], [1.586, 7.849, 9.32], [1.586, 4.71, 9.32], [1.586, 1.57, 7.277], [1.586, 20.408, 7.277], [1.586, 17.269, 7.277], [1.586, 14.129, 7.277], [1.586, 10.989, 7.277], [1.586, 7.849, 7.277], [1.586, 4.71, 7.277], [0.0, 3.14, 7.108], [0.0, 0.0, 7.108], [0.0, 18.838, 7.108], [0.0, 15.699, 7.108], [0.0, 12.559, 7.108], [0.0, 9.419, 7.108], [0.0, 6.28, 7.108]]}}, {"contact_thickness": "5 planes", "contact_strains": [0.0026, -0.0077], "area_A2": 69.72, "weight": 0.5, "values": {"electron_barrier_eV": 0.204, "hole_barrier_eV": 1.874, "work_function_of_slab_underside_eV": 3.734, "vacuum_level_change_on_adding_sheet_eV": 0.687, "rigid_work_of_separation_J_per_m2": 0.766, "spacing_between_outer_planes_A": 2.926}, "largest_force_eV_per_A": 0.014, "structure_from_learned_potential": {"cell_A": [[3.172, 0.0, 0.0], [0.0, 21.978, 0.0], [0.0, 0.0, 29.529]], "symbols": ["Mo", "S", "S", "Mo", "S", "S", "Mo", "S", "S", "Mo", "S", "S", "Mo", "S", "S", "Mo", "S", "S", "Mo", "S", "S", "Mo", "S", "S", "Nb", "Nb", "Nb", "Nb", "Nb", "Nb", "Nb", "C", "C", "C", "C", "C", "C", "C", "Nb", "Nb", "Nb", "Nb", "Nb", "Nb", "Nb", "C", "C", "C", "C", "C", "C", "C", "Nb", "Nb", "Nb", "Nb", "Nb", "Nb", "Nb", "C", "C", "C", "C", "C", "C", "C", "Nb", "Nb", "Nb", "Nb", "Nb", "Nb", "Nb", "C", "C", "C", "C", "C", "C", "C", "Nb", "Nb", "Nb", "Nb", "Nb", "Nb", "Nb", "C", "C", "C", "C", "C", "C", "C"], "positions_A": [[2.378, 14.276, 20.627], [2.394, 16.19, 22.078], [2.419, 16.024, 18.969], [3.982, 17.033, 20.473], [3.956, 18.886, 22.01], [3.928, 18.868, 18.901], [2.366, 19.807, 20.452], [2.394, 21.583, 22.081], [2.418, 21.717, 18.971], [3.985, 22.572, 20.567], [3.963, 24.295, 22.258], [3.95, 24.512, 19.145], [2.374, 25.313, 20.765], [2.388, 27.052, 22.444], [2.399, 27.23, 19.332], [3.978, 28.048, 20.933], [3.97, 29.862, 22.529], [3.967, 29.887, 19.413], [2.384, 30.783, 20.966], [2.387, 32.68, 22.449], [2.397, 32.531, 19.335], [3.974, 33.517, 20.836], [3.964, 35.452, 22.256], [3.949, 35.223, 19.145], [0.027, 18.839, 15.928], [-0.026, 15.702, 15.928], [0.013, 12.563, 15.923], [-0.007, 9.42, 15.923], [-0.009, 6.277, 15.922], [0.013, 3.137, 15.923], [-0.027, -0.001, 15.928], [1.585, 20.405, 16.099], [1.581, 17.269, 16.099], [1.588, 14.132, 16.114], [1.578, 10.991, 16.125], [1.588, 7.846, 16.132], [1.578, 4.702, 16.125], [1.584, 1.563, 16.112], [1.586, 20.408, 13.792], [1.586, 17.269, 13.792], [1.586, 14.129, 13.792], [1.586, 10.989, 13.792], [1.586, 7.849, 13.792], [1.586, 4.71, 13.792], [1.586, 1.57, 13.792], [0.0, 0.0, 13.835], [0.0, 18.838, 13.835], [0.0, 15.699, 13.835], [0.0, 12.559, 13.835], [0.0, 9.419, 13.835], [0.0, 6.28, 13.835], [0.0, 3.14, 13.835], [0.0, 0.0, 11.561], [0.0, 18.838, 11.561], [0.0, 15.699, 11.561], [0.0, 12.559, 11.561], [0.0, 9.419, 11.561], [0.0, 6.28, 11.561], [0.0, 3.14, 11.561], [1.586, 1.57, 11.561], [1.586, 20.408, 11.561], [1.586, 17.269, 11.561], [1.586, 14.129, 11.561], [1.586, 10.989, 11.561], [1.586, 7.849, 11.561], [1.586, 4.71, 11.561], [1.586, 1.57, 9.345], [1.586, 20.408, 9.345], [1.586, 17.269, 9.345], [1.586, 14.129, 9.345], [1.586, 10.989, 9.345], [1.586, 7.849, 9.345], [1.586, 4.71, 9.345], [0.0, 3.14, 9.291], [0.0, 0.0, 9.291], [0.0, 18.838, 9.291], [0.0, 15.699, 9.291], [0.0, 12.559, 9.291], [0.0, 9.419, 9.291], [0.0, 6.28, 9.291], [0.0, 3.14, 7.217], [0.0, 0.0, 7.217], [0.0, 18.838, 7.217], [0.0, 15.699, 7.217], [0.0, 12.559, 7.217], [0.0, 9.419, 7.217], [0.0, 6.28, 7.217], [1.586, 4.71, 7.0], [1.586, 1.57, 7.0], [1.586, 20.408, 7.0], [1.586, 17.269, 7.0], [1.586, 14.129, 7.0], [1.586, 10.989, 7.0], [1.586, 7.849, 7.0]]}, "structure_after_dft": {"cell_A": [[3.172, 0.0, 0.0], [0.0, 21.978, 0.0], [0.0, 0.0, 29.529]], "symbols": ["Mo", "S", "S", "Mo", "S", "S", "Mo", "S", "S", "Mo", "S", "S", "Mo", "S", "S", "Mo", "S", "S", "Mo", "S", "S", "Mo", "S", "S", "Nb", "Nb", "Nb", "Nb", "Nb", "Nb", "Nb", "C", "C", "C", "C", "C", "C", "C", "Nb", "Nb", "Nb", "Nb", "Nb", "Nb", "Nb", "C", "C", "C", "C", "C", "C", "C", "Nb", "Nb", "Nb", "Nb", "Nb", "Nb", "Nb", "C", "C", "C", "C", "C", "C", "C", "Nb", "Nb", "Nb", "Nb", "Nb", "Nb", "Nb", "C", "C", "C", "C", "C", "C", "C", "Nb", "Nb", "Nb", "Nb", "Nb", "Nb", "Nb", "C", "C", "C", "C", "C", "C", "C"], "positions_A": [[2.369, 14.244, 20.454], [2.407, 16.18, 21.873], [2.45, 15.983, 18.777], [3.994, 17.015, 20.28], [3.941, 18.886, 21.792], [3.898, 18.858, 18.707], [2.352, 19.816, 20.25], [2.405, 21.595, 21.863], [2.444, 21.739, 18.765], [3.995, 22.597, 20.365], [3.951, 24.295, 22.067], [3.924, 24.562, 18.956], [2.36, 25.335, 20.597], [2.383, 27.032, 22.311], [2.394, 27.272, 19.198], [3.972, 28.051, 20.822], [3.962, 29.847, 22.432], [3.955, 29.89, 19.313], [2.376, 30.772, 20.874], [2.382, 32.68, 22.33], [2.394, 32.49, 19.215], [3.966, 33.492, 20.708], [3.952, 35.448, 22.086], [3.924, 35.163, 18.978], [0.093, 18.838, 16.011], [-0.083, 15.707, 16.014], [0.051, 12.57, 16.005], [-0.008, 9.423, 15.99], [-0.028, 6.273, 15.992], [0.064, 3.128, 16.008], [-0.088, -0.008, 16.013], [1.584, 20.402, 16.106], [1.583, 17.27, 16.107], [1.592, 14.134, 16.117], [1.577, 10.994, 16.13], [1.599, 7.848, 16.139], [1.578, 4.702, 16.133], [1.591, 1.56, 16.117], [1.586, 20.408, 13.866], [1.586, 17.269, 13.866], [1.586, 14.129, 13.866], [1.586, 10.989, 13.866], [1.586, 7.849, 13.866], [1.586, 4.71, 13.866], [1.586, 1.57, 13.866], [0.0, 0.0, 13.87], [0.0, 18.838, 13.87], [0.0, 15.699, 13.87], [0.0, 12.559, 13.87], [0.0, 9.419, 13.87], [0.0, 6.28, 13.87], [0.0, 3.14, 13.87], [0.0, 0.0, 11.622], [0.0, 18.838, 11.622], [0.0, 15.699, 11.622], [0.0, 12.559, 11.622], [0.0, 9.419, 11.622], [0.0, 6.28, 11.622], [0.0, 3.14, 11.622], [1.586, 1.57, 11.623], [1.586, 20.408, 11.623], [1.586, 17.269, 11.623], [1.586, 14.129, 11.623], [1.586, 10.989, 11.623], [1.586, 7.849, 11.623], [1.586, 4.71, 11.623], [1.586, 1.57, 9.395], [1.586, 20.408, 9.395], [1.586, 17.269, 9.395], [1.586, 14.129, 9.395], [1.586, 10.989, 9.395], [1.586, 7.849, 9.395], [1.586, 4.71, 9.395], [0.0, 3.14, 9.367], [0.0, 0.0, 9.367], [0.0, 18.838, 9.367], [0.0, 15.699, 9.367], [0.0, 12.559, 9.367], [0.0, 9.419, 9.367], [0.0, 6.28, 9.367], [0.0, 3.14, 7.27], [0.0, 0.0, 7.27], [0.0, 18.838, 7.27], [0.0, 15.699, 7.27], [0.0, 12.559, 7.27], [0.0, 9.419, 7.27], [0.0, 6.28, 7.27], [1.586, 4.71, 7.094], [1.586, 1.57, 7.094], [1.586, 20.408, 7.094], [1.586, 17.269, 7.094], [1.586, 14.129, 7.094], [1.586, 10.989, 7.094], [1.586, 7.849, 7.094]]}}], "notes_on_the_results": {"notes": ["in the first cell, the atoms of the sheet's lowest plane differ in height by 0.6 Å, so the barriers are means over unlike places", "in the second cell, the atoms of the sheet's lowest plane differ in height by 0.6 Å, so the barriers are means over unlike places", "in the slab's own method the sheet's conduction edge lies at +0.03 eV from the Fermi level, so with 0.1 eV of smearing electrons enter that band and hold the Fermi level there; the electron barrier uses HSE06's edge with its spin–orbit shift, which lies at +0.17 eV from that one", "some of the sheet's atoms lie about a bond's length from the contact's, so mixed states may lie in its gap"]}, "run_times": ["starting structure from the learned potential PET-MAD, 2 runs (80 to 94 atoms): 60 to 63 s each on 16 vCPUs (AMD EPYC).", "r²SCAN+rVV10 relaxation in our DFT code, 2 runs (80 to 94 atoms): 827 to 2,513 s each on 16 vCPUs (AMD EPYC, Intel Xeon).", "r²SCAN+rVV10 single point in our DFT code, 2 runs (80 to 94 atoms): 73 to 121 s each on 60 vCPUs (AMD EPYC).", "r²SCAN+rVV10 single points on the whole and its two parts in our DFT code, 2 runs (80 to 94 atoms): 201 to 345 s each on 16 vCPUs (AMD EPYC)."]}